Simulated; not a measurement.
{"formula": "SrAg2SnSi", "space_group": "I4mm", "property": "relaxed structure and formation energy", "method": {"name": "r²SCAN", "program": "dft", "known_error": "On alloys and other crystals with few anions or none in our tests, it missed measured formation enthalpies by 0.05 eV per atom and volumes by 1.5% on average. Its competing phases and elements may have used any of our builds. Put on one zero, their energies agreed within 0.13 meV per atom in nine of ten, but about one magnetic run in fifty ended in another state."}, "notes": ["A learned potential took the relaxation's first steps, and DFT finished it. No distortion of lower symmetry was looked for, except any that an order of spins or orbitals brings, so the crystal may be unstable against one.", "The values with spin–orbit coupling rest on a further run, with no atom moved. All the others leave it out.", "The hull is built from a list of measured and predicted phases of these elements, in the same method. Most of those were relaxed by a learned potential and then loosely by DFT, which in a few left the potential's cell as it was.", "In our tests the cohesive energies of 22 transition metals missed by 0.4 eV per atom on average, and a compound carries its elements' errors in proportion.", "The states at the Fermi level are averaged over about 0.1 eV.", "The formation energy is relative to fcc Sr (ferromagnetic in r²SCAN, unlike the real metal; the moments lower that metal by about 8 meV per Sr atom), fcc Ag, grey Sn and diamond Si.", "Our list of phases has no other structure of this formula, so none was compared.", "r²SCAN puts grey tin, the reference for Sn, about 0.1 eV per atom too far below white tin, the metal (against the real difference in Mehl et al., arXiv:2010.07168). So a metal's formation energy can be about 0.1 eV too high for each Sn atom, as our fit to measured intermetallics also finds, with a wide scatter. That changes its energy above the hull only where elemental Sn is a competing phase."], "values": {"formation_energy_eV_per_atom": -0.323, "energy_above_hull_meV_per_atom": 26, "cohesive_energy_eV_per_atom": 3.42, "band_gap_eV": 0.0, "states_at_fermi_level_per_eV_per_atom": 0.3, "unenhanced_sommerfeld_coefficient_mJ_per_K2_per_mol_of_atoms": 0.7, "density_g_per_cm3": 6.56, "volume_Å3_per_atom": 22.8, "magnetic_order": "none", "formation_energy_with_spin_orbit_eV_per_atom": -0.325, "band_gap_with_spin_orbit_eV": 0.0, "states_at_fermi_level_with_spin_orbit_per_eV_per_atom": 0.3, "dimensions_of_bonding": 3, "is_polar": true, "nearest_neighbours_Å": {"Ag–Si": 2.6, "Sn–Si": 2.6, "Sr–Ag": 3.44}, "neighbours": {"Sr": "8 Ag (4 at 3.44 and 4 at 3.74 Å), 4 Si at 3.45 Å and 4 Sn at 3.46 Å", "Ag": "2 Si at 2.60 Å, 2 Sn at 2.81 Å, 4 Ag at 3.20 Å and 4 Sr (2 at 3.44 and 2 at 3.74 Å)", "Sn": "1 Si at 2.60 Å, 4 Ag at 2.81 Å and 4 Sr at 3.46 Å", "Si": "1 Sn at 2.60 Å, 4 Ag at 2.60 Å and 4 Sr at 3.45 Å"}, "lowest_mixture_of_other_formulas": [{"formula": "SrAg2Sn2", "space_group": "I4/mmm", "share_of_atoms": 0.5, "formation_energy_eV_per_atom": -0.381, "structure_is_from": "the Materials Project"}, {"formula": "Sr2AgSi3", "space_group": "Fmmm", "share_of_atoms": 0.3, "formation_energy_eV_per_atom": -0.532, "structure_is_by_analogy": true}, {"formula": "Ag", "share_of_atoms": 0.15}, {"formula": "Si", "share_of_atoms": 0.05}], "energy_above_that_mixture_meV_per_atom": 26}, "structure": {"cell": {"a": 4.526, "c": 11.129}, "sites": [["Sr", "2a", 0, 0, 0], ["Ag", "4b", 0, 0.5, 0.2322], ["Sn", "2a", 0, 0, 0.3827], ["Si", "2a", 0, 0, 0.6165]], "relaxed_in": "r²SCAN", "before_relaxation": {"source": "a calculated one from the Open Quantum Materials Database", "space_group": "I4mm", "cell": {"a": 4.552, "c": 11.117}, "sites": [["Sr", "2a", 0, 0, 0], ["Ag", "4b", 0, 0.5, 0.2342], ["Sn", "2a", 0, 0, 0.3851], ["Si", "2a", 0, 0, 0.6201]]}}, "notes_on_the_results": {"notes": ["No lower state came from starting with parallel spins."]}, "run_times": {"relaxation_and_ground_state": ["The learned potential PET-MAD, first guess at the structure, which DFT may not use (5 atoms): 11 s on 4 vCPUs (AMD EPYC).", "r²SCAN single point, 5 runs (5 atoms): from 6 s (288 k-points, light settings) to 14 s (864 k-points) on 4 vCPUs (AMD EPYC), summing to 45 s.", "r²SCAN relaxation (5 atoms, 400 k-points, 5 steps): 19 s on 4 vCPUs (AMD EPYC).", "r²SCAN relaxation (5 atoms, 864 k-points, 5 steps): 11 s on 16 vCPUs (AMD EPYC).", "r²SCAN single point with band energies (5 atoms, 400 k-points, bands at 184 k-points): 21 s on 4 vCPUs (AMD EPYC).", "r²SCAN single point with density of states (5 atoms, 243 k-points, 1,944-point k-mesh for the density of states): 18 s on 4 vCPUs (AMD EPYC).", "r²SCAN+SOC single point with density of states (5 atoms, 243 k-points, 1,944-point k-mesh for the density of states): 19 s on 16 vCPUs (AMD EPYC).", "Together these used 16 vCPU-minutes."]}}